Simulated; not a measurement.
{"formula": "Pd8Ga2Sb", "space_group": "C2/m", "property": "electric field gradients and quadrupole couplings", "method": {"name": "r²SCAN", "program": "our DFT code", "known_error": "In our tests on 74 crystals, 83 quadrupole couplings of various elements lay typically 10% from the measured ones, and within 25% four times in five, though small ones can be far off."}, "notes": ["The gradients are for atoms at rest. Vzz is the tensor's principal value of largest size. A coupling is the size of eQVzz/h, for the isotope's tabulated quadrupole moment Q (Stone, IAEA, INDC(NDS)-0833, 2021). A site's number counts its element's sites in the structure's order.", "Spin–orbit coupling is left out, which can move the gradients at and beside Sb. In our tests it moved some heavy elements' by next to nothing, and Bi's in Bi₂Se₃ by over half."], "caution": "Some of these results are doubtful; see the notes after them.", "values": {"sites": {"Pd1": {"Vzz_1e21_V_per_m2": 1.88, "asymmetry": 0.71, "isotope": "105Pd", "quadrupole_coupling_size_MHz": 30.0, "highest_NQR_line_MHz": 8.33}, "Pd2": {"Vzz_1e21_V_per_m2": -1.94, "asymmetry": 0.67, "isotope": "105Pd", "quadrupole_coupling_size_MHz": 30.9, "highest_NQR_line_MHz": 8.63}, "Pd3": {"Vzz_1e21_V_per_m2": -4.14, "asymmetry": 0.4, "isotope": "105Pd", "quadrupole_coupling_size_MHz": 66.1, "highest_NQR_line_MHz": 19.3}, "Pd4": {"Vzz_1e21_V_per_m2": 5.2, "asymmetry": 0.62, "isotope": "105Pd", "quadrupole_coupling_size_MHz": 83.0, "highest_NQR_line_MHz": 23.4}, "Ga": {"Vzz_1e21_V_per_m2": 3.4, "asymmetry": 0.38, "isotope": "69Ga", "quadrupole_coupling_size_MHz": 14.0, "highest_NQR_line_MHz": 7.19}, "Sb": {"Vzz_1e21_V_per_m2": -10.2, "asymmetry": 0.32, "Vzz_axis": "at 32° to its shortest bond (to Pd)", "isotope": "121Sb", "quadrupole_coupling_size_MHz": 134, "highest_NQR_line_MHz": 39.4}}}, "structure": {"cell": {"a": 14.278, "b": 4.08, "c": 6.213, "beta": 109.51}, "sites": [["Pd", "4i", 0.0977, 0, 0.4687], ["Pd", "4i", 0.1741, 0, 0.9405], ["Pd", "4i", 0.3194, 0, 0.7333], ["Pd", "4i", 0.4678, 0, 0.2491], ["Ga", "4i", 0.3034, 0, 0.323], ["Sb", "2a", 0, 0, 0]], "relaxed_in": "r²SCAN", "starting_structure": "a calculated one from the Alexandria database"}, "ground_state": {"method": "r²SCAN", "program": "our DFT code", "energy_above_hull_meV_per_atom": 26, "magnetic_order": "none"}, "notes_on_the_results": {"notes": ["By Löwdin's projections, Sb's p orbital along the axis of Vzz holds 1.12 electrons, and the two across it 1.06 each on average. These counts move charge from anions to cations, so they compare only between sites with like neighbours, and to about 0.03 electron. In our tests an imbalance of under 0.2 electron followed the gradient poorly.", "The gradient at Pd1, Pd2, Pd3 and Pd4 is what is left of large parts that cancel. In our repeats of gradients over 0.3 × 10²¹ V/m² that passed our other checks, our DFT code's and VASP's sizes differed by over a quarter at 3 of 36 sites of Pd and 12 of 55 of Pt.", "At Pd1, Pd2, Pd3, Pd4 and Ga, a coarser mesh of k-points may change the gradient by up to a quarter, or by 0.04 × 10²¹ V/m² where it is small."]}, "run_times": {"this_property": ["Our DFT code, r²SCAN single point with electric field gradients, 2 runs (11 atoms): 17 s (540 k-points) and 35 s (1,250 k-points) on 16 vCPUs (AMD EPYC).", "Our DFT code, r²SCAN single point (11 atoms, 560 k-points): 22 s on 16 vCPUs (AMD EPYC).", "Together these used 20 vCPU-minutes."]}}